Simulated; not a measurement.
{"formula": "Zr2Ni9Sn", "space_group": "P4/mmm", "property": "plasma frequency and Fermi velocity", "method": {"name": "r²SCAN", "program": "The DFT code and BoltzTraP2 26.3.1", "known_error": "In our tests on 28 metals, its plasma frequencies missed the measured ones by 13% in the median and were mostly too high, most of all in the magnets Fe and FeSn, at 1.7 and 2.6 times the measured."}, "notes": ["BoltzTraP2 interpolated the bands from 355 irreducible k-points. The sums over the Fermi surface are at 300 K, without spin–orbit coupling. The plasma frequency is Drude's, unscreened. All electrons are taken to have one mean free path λ, which isn't calculated. Correlations that make electrons heavier are left out."], "structure": {"cell": {"a": 3.713, "c": 11.072}, "sites": [["Zr", "2g", 0, 0, 0.3321], ["Ni", "1c", 0.5, 0.5, 0], ["Ni", "2e", 0, 0.5, 0.5], ["Ni", "2h", 0.5, 0.5, 0.3314], ["Ni", "4i", 0, 0.5, 0.1657], ["Sn", "1a", 0, 0, 0]], "relaxed_in": "r²SCAN", "starting_structure": "a calculated one from the Alexandria database"}, "values": {"plasma_frequency_eV": 1.92, "rms_fermi_velocity_1e5_m_per_s": 3.33, "resistivity_times_mean_free_path_1e-16_ohm_m2": 47.3, "lowest_plasma_frequency_eV": 0.87, "highest_plasma_frequency_eV": 2.27, "resistivity_times_mean_free_path_along_best_axis_1e-16_ohm_m2": 34.1, "resistivity_times_mean_free_path_along_worst_axis_1e-16_ohm_m2": 214}, "ground_state": {"method": "r²SCAN", "program": "dft", "energy_above_hull_meV_per_atom": 23, "magnetic_order": "none"}, "notes_on_the_results": {"notes": ["The plasma frequency is 2.27 eV in the ab plane and 0.87 along c, with a root mean square of 1.92. On their own k-mesh, these sums have 0.16 states per eV and atom at the Fermi level.", "The resistivity times λ is 34.1 × 10⁻¹⁶ Ω m² in the ab plane and 214 along c, with a harmonic mean of 47.3."]}, "run_times": {"this_property": ["r²SCAN single point with band energies (12 atoms, 288 k-points, bands at 60 k-points): 46 s on 4 vCPUs (Intel Xeon).", "r²SCAN single point with band energies, 4 runs (12 atoms, 288 k-points): from 13 s (bands at 355 k-points) to 21 s (bands at 320 k-points) on 16 vCPUs (AMD EPYC), summing to 65 s.", "BoltzTraP2, band interpolation and Boltzmann transport, 3 runs (12 atoms, 8 bands): from 4 s (60 irreducible k-points) to 6 s (355 irreducible k-points) on 4 vCPUs (AMD EPYC), summing to 14 s.", "Together these used 21 vCPU-minutes."]}}